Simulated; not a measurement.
{"formula": "YCo2Al3", "space_group": "P6/mmm", "property": "magnetic moments under pressure", "method": {"name": "r²SCAN, from cells of slightly less and more volume with the shape and atoms relaxed, at 0 K", "program": "dft", "known_error": "In our tests of r²SCAN on three strongly magnetic metals, the net moment's fall with pressure was within 12% of the measured one in two of them, but three times too small in YFe₂, and in 29 crystals whose d ln m/d ln V was 1 or more, another meta-GGA found no magnetic order in half, and typically differed by a factor of two in the rest."}, "notes": ["The remaining notes are on the crystal's structure and ground state.", "r²SCAN puts the magnetic metals Cr, Fe and Co too low in energy beside many of their compounds, so one that has been made can seem unstable, most of all where that element is among its competing phases.", "r²SCAN can give a metal moments that are too large, or that the real one lacks, and can choose the wrong order."], "caution": "The crystal's structure or ground state is in some doubt; see the notes after the results.", "structure": {"cell": {"a": 9.028, "c": 4.002}, "sites": [["Y", "1a", 0, 0, 0], ["Y", "2d", "1/3", "2/3", 0.5], ["Co", "6l", 0.1802, 0.3604, 0], ["Al", "3f", 0.5, 0, 0], ["Al", "6k", 0.2953, 0, 0.5]], "relaxed_in": "r²SCAN", "starting_structure": "a guess, made by putting other elements into another crystal's structure, and relaxing or resizing it with learned potentials"}, "values": {"log_moment_slope_with_log_volume": 3.33, "hydrostatic_bulk_modulus_GPa": 115}, "ground_state": {"method": "r²SCAN", "program": "dft", "energy_above_hull_meV_per_atom": 56, "magnetic_order": "antiferromagnetic", "kind_of_order_is_decided_in_this_method": false}, "notes_on_the_results": {"notes": ["With 2% less and more volume (steps of 0.02 in ln V), and the shape and atoms relaxed, in the same magnetic order, the pressure changes by +2.40 and −2.21 GPa, which is a bulk modulus of 115 GPa. Each 1% of volume changes a by 0.37% and c by 0.27%.", "The integral of the spin density's size, which is 0.37 μB per atom, changes by −6.89% when squeezed and by +6.42% when stretched, so d ln m/d ln V is 3.33.", "The remaining notes are on the crystal's structure and ground state.", "The magnetic order is undecided, since the lowest states are too close to rank with confidence."]}, "run_times": {"this_property": ["r²SCAN relaxation in a fixed cell, 6 runs (36 atoms, 180 k-points, spin-polarised): from 73 s (2 steps) to 4.5 min (3 steps) on 16 vCPUs, summing to 14 min."]}}